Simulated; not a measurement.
{"formula": "LiN3", "space_group": "C2/m", "property": "point defect", "of": {"defect": "O on N's site", "site": ["N", "4i", 0.3849, 0, 0.2605]}, "method": {"name": "r²SCAN supercell at one k-point, searched from several starting structures in PBEsol, corrected for its size, and set against HSE06's band edges", "program": "VASP 6.6.1, with our DFT code for the band edges and the permittivity, and pydefect 0.10.1 for the correction"}, "notes": ["The remaining notes are on the crystal's structure and ground state.", "r²SCAN makes azides too stable beside N₂. So an azide can seem stable though the real one would release energy by giving off N₂.", "The gap in r²SCAN is typically 20 to 30% too narrow, by our tests."], "caution": "Some of these results are doubtful; see the notes after them.", "structure": {"cell": {"a": 5.541, "b": 3.296, "c": 4.849, "beta": 105.03}, "sites": [["Li", "2a", 0, 0, 0], ["N", "2d", 0, 0.5, 0.5], ["N", "4i", 0.3849, 0, 0.2605]], "relaxed_in": "r²SCAN", "starting_structure": "a calculated one from the Materials Project"}, "values": {"host_band_gap_eV": 5.02, "stable_charges": [1, 0, -1, -2], "transition_levels": [{"charges": "+1/0", "above_valence_band_eV": 1.78, "below_conduction_band_eV": 3.24}, {"charges": "0/-1", "above_valence_band_eV": 2.3, "below_conduction_band_eV": 2.72}, {"charges": "-1/-2", "above_valence_band_eV": 4.63, "below_conduction_band_eV": 0.39}], "formation_energy_with_fermi_level_at_valence_band_top_eV": {"+1": 1.89, "0": 3.67, "-1": 5.97, "-2": 10.6, "-3": 15.99}, "formation_energy_with_fermi_level_in_mid_gap_eV": 3.46, "growth_for_these_energies": {"chemical_potentials_from_elements_at_0_K_eV": {"O": -4.27, "N": 0.0}, "in_equilibrium_with": ["the phases into which the crystal would decompose, in its place", "solid LiN₂ from our own calculations", "solid Li₂O from the Materials Project"]}, "unpaired_electrons": {"+1": 0, "0": 1, "-1": 0, "-2": 1}, "capture_of_a_carrier": {"charge_before": 0, "captures": "electron", "zero_phonon_line_eV": 2.72, "relaxation_energy_eV": 2.15, "mean_phonon_energy_meV": 89, "huang_rhys_factor": null, "classical_barrier_to_nonradiative_capture_eV": 0.04, "emission_peak_if_radiative_eV": null, "emission_width_at_300_K_eV": null}}, "ground_state": {"method": "r²SCAN", "program": "our DFT code", "energy_above_hull_meV_per_atom": 52, "magnetic_order": "none"}, "notes_on_the_results": {"notes": ["Charges from +1 to −3 were calculated, in a supercell of 72 atoms whose images lie 9.7 Å apart. There, at one mean-value k-point, away from Γ, VASP relaxed 20 defect structures with PBEsol, and then, with r²SCAN, the best at each charge that the defect held. A relaxation stops, often at its first step in the second functional, once it is predicted to gain under 4 meV more in the first or 8 meV in the second, and that gain is counted. One that runs out of steps may have up to 50 meV left. The size correction (after Kumagai and Oba) uses a static permittivity of 6.6 to 13.4 by axis. Of two sites it is on the one that is lowest at a charge of +1, by 4.55 eV in PBEsol. Its other charges were started only there, and on another site its levels may differ.", "Aligned by the mean electrostatic potential, HSE06's valence-band top lies 0.47 eV below r²SCAN's, and its conduction-band bottom 0.37 eV above r²SCAN's, whose gap is 4.17 eV with the supercell's settings. Unless it is said below, a deep level stays put while those edges move, so its depth changes by that edge's shift.", "At a charge of +1, it has 1 N at 1.19 Å, where N had 1 N at 1.17 Å. At a charge of 0, with one unpaired electron and 95% of the atoms' spin on two N and one O, it has 1 N at 1.32 Å, where N had 1 N at 1.17 Å. At a charge of −1, it has 4 Li at 1.83 Å, where N had 1 N at 1.17 Å (of which 1 N is now 2.24 Å away), and lies 0.9 Å off the site, and one Li atom has moved 1.3 Å towards the defect's site. At a charge of −2, with one unpaired electron and 84% of the atoms' spin on two N, it has 4 Li at 1.78 to 1.81 Å, where N had 1 N at 1.17 Å (of which 1 N is now 2.60 Å away), and lies 1.0 Å off the site, and 2 Li atoms have moved 1.1 to 1.3 Å towards the defect's site.", "At a charge of −3 it or the atoms near it can rearrange, but the best such structure that was found misses being stable by 0.36 eV where it comes nearest: it has 4 Li at 1.78 to 1.85 Å, where N had 1 N at 1.17 Å (of which 1 N is now 2.55 Å away), and lies 0.9 Å off the site, and one Li atom has moved 1.4 Å towards the defect's site.", "By these energies the crystal can't form from N₂ at 1000 K and 1 bar (−1.03 eV for N), so, of the growths that its competing phases allow, the one that needs the least of that gas is taken, whether or not it is the best. These energies put the crystal 48 meV per atom above its competing phases of other formulas, so it is taken as level with them, which narrows the chemical potentials' range or fixes them.", "At a charge of 0 the defect can capture an electron from the conduction-band bottom, which frees 2.72 eV. The atoms then move, by 7.0 amu^½ Å in mass-weighted distance, and give 2.15 eV to phonons, so the emission peaks at 0.57 eV. Of that relaxation, 0.56 eV is the correction for the cell's size, mostly for the ions' polarisation beyond it. The motion and its forces are only those within the cell. By the forces that set off that motion, the phonons' mean energy is 89 meV, and so the Huang–Rhys factor is 24. That makes the band 1.03 eV wide at half its height in the cold, and 1.06 eV at 300 K. The two states' parabolas cross 0.04 eV up, which is the classical barrier to capture without light. Any error in HSE06's gap passes into these energies. Stiff modes rule the phonons' mean energy, and far softer ones the atoms' motion, so that Huang–Rhys factor can't be trusted. By these energies so much of what the capture frees goes to phonons that it would hardly give light, so its peak and width are only for information. The electron is taken from its band's edge, though by this method it first traps itself in this crystal, by 1.41 eV, which would lower the zero-phonon line by as much. In our tests in GaN, this method's emission peaks were 0.15 to 0.9 eV too low.", "The size correction reaches 2.1 eV, so the energy at a charge of −3 is less sure. By this method, the last electron at a charge of −2 is bound hardly more deeply, if at all, than one that traps itself in the perfect crystal, which gains 1.41 eV with its self-interaction avoided. So it may belong or pass to the host, and that charge may not be stable. Only the nearest neighbours are listed, so longer bonds may be left out. HSE06 often makes so wide a gap too narrow, by a few tenths of an eV or, in the widest, by over 2 eV, so levels may lie further from one edge or both than is given, and one just inside the true gap may be missed. The edges' error also passes into the formation energies of charged states, and of those with a shallow or localised carrier."], "on_the_method": {"known_error": "Twenty donors' levels were 0.15 eV from measured ones on average, but the seven deeper than 0.1 eV were 0.4 off and the worst 1.4; formation energies were 0.5 eV off for Schottky and Frenkel pairs, nearly all in halides, and a like calculation of neutral oxygen vacancies was 0.8 eV off."}}, "run_times": {"this_property": ["Our DFT code, r²SCAN single point (4 atoms, 196 k-points): 6 s on 4 vCPUs (Intel Xeon).", "Our DFT code, HSE06 single point with band energies (4 atoms, 147 k-points, bands at 6 k-points): 8 s on 16 vCPUs (Intel Xeon).", "Our DFT code, r²SCAN single point with band energies (4 atoms, 405 k-points, bands at 4 k-points): 9 s on 4 vCPUs (Intel Xeon).", "Our DFT code, r²SCAN DFPT Γ-point phonons, permittivity and Born charges with their ground state (4 atoms, 196 k-points, further k-points of its own for the field's response): 13 s on 4 vCPUs (AMD EPYC).", "pydefect, finite-size charge corrections, 24 runs: 1 to 3 s each on 4 vCPUs, summing to 44 s.", "Its runs, timed or not, include those on the perfect crystal, and any on an element, but not those behind its hull of competing phases."]}}